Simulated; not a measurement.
{"formula": "Ca3Th2HfP6", "space_group": "C2/m", "property": "refractive index and optical absorption", "method": {"name": "r²SCAN by independent particles, moved to HSE06's gap, without excitons, local fields, phonons or spin–orbit coupling", "program": "dft", "known_error": "In our tests on 54 crystals with direct gaps over 1.2 eV, it missed the refractive index measured below the gap by 3% on average, while Abbe numbers were about a quarter too high, and absorption near the edge was often only half the measured."}, "notes": ["Coordinates of k are in the reciprocal axes of the conventional cell."], "caution": "Some of these results are doubtful; see the notes after them.", "structure": {"cell": {"a": 7.072, "b": 12.252, "c": 7.1, "beta": 109.48}, "sites": [["Ca", "2a", 0, 0, 0], ["Ca", "4g", 0, 0.3317, 0], ["Th", "4h", 0, 0.1663, 0.5], ["Hf", "2d", 0, 0.5, 0.5], ["P", "4i", 0.2626, 0, 0.7316], ["P", "8j", 0.2353, 0.3422, 0.7327]], "relaxed_in": "r²SCAN", "starting_structure": "a calculated one from the Alexandria database"}, "values": {"refractive_index_at_long_wavelengths": 3.52, "electronic_permittivity": 12.4, "refractive_index_at_589_nm": 3.7, "refractive_index_at_589_nm_by_polarisation": {"perpendicular to the ab plane": 3.33, "along a": 3.86, "along b": 3.88}, "birefringence_at_long_wavelengths": 0.312, "birefringence_at_589_nm": 0.545, "abbe_number": null, "onset_of_direct_absorption_at_1_per_μm_eV": 1.12, "onset_above_band_gap_eV": 0.63, "onset_of_direct_absorption_at_10_per_μm_eV": 1.38, "direct_absorption_at_589_nm_per_μm": 27, "efficiency_of_an_ideal_solar_cell_0.5_μm_thick_by_direct_absorption_percent": 8.8}, "ground_state": {"method": "r²SCAN", "program": "dft", "energy_above_hull_meV_per_atom": 31, "magnetic_order": "none"}, "notes_on_the_results": {"notes": ["Every transition is moved up by 0.29 eV, which makes the least direct gap 1.11 eV, as in HSE06. The band gap in HSE06 is 0.49 eV, and without phonons nothing is absorbed between the two.", "The transition across r²SCAN's least direct gap, at the zone-boundary point k = (0.5, 0.5, −0.5), is allowed: its Kane energy 2|p|²/m is 1.45 eV, as a mean over polarisations.", "Some polarisation reaches 1 per μm at 1.11 eV, and at 1.24 eV all of them do, a spread of 0.12 eV. The first polarisation lies along a and the last perpendicular to the ab plane, 88° apart.", "Up to 8 eV, the mean ε₂, smoothed by 0.1 eV, has peaks of 11 at 2.4 eV, 10 at 3.9 eV and 9.2 at 5.6 eV.", "Light of 589 nm lies above the direct gap, so the index there is the real part of a complex one, which we haven't tested and which can change fast with the wavelength. The mean index doesn't rise from 656 nm to 486, where it is 3.76 and 3.32, so it has no Abbe number.", "Sunlight (AM1.5G) offers 66.8 mA/cm² above the band gap of 0.49 eV, of which a film 500 nm thick on a mirror, with no reflection at its front, absorbs 43.6 by direct transitions. With only the radiative loss of a perfect absorber with that gap, a film's efficiency would be 8.8%. With so indirect a gap a real film also absorbs with a phonon's help, as silicon does, and could be far more efficient.", "Spin–orbit coupling, which is left out, narrows the least direct gap by 0.10 eV, and may move the onsets by as much.", "The onsets share the error of HSE06's gap. In our tests on 27 semiconductors to which it gave under 1 eV, HSE06 missed the measured gap by 0.2 eV on average.", "The remaining notes are on the crystal's structure and ground state.", "In r²SCAN, a gap as narrow as this crystal's is often half the real one, or less."]}, "run_times": {"this_property": ["HSE06 single point with band energies (12 atoms, 4×4×4 k-mesh, bands at 2 k-points): 34 s on 16 vCPUs (Intel Xeon).", "r²SCAN single point with independent-particle optics (12 atoms, 5×5×5 k-mesh, 153 bands, k·p interpolation between the k-points): 93 s on 4 vCPUs (Intel Xeon).", "r²SCAN single point with independent-particle optics (12 atoms, 5×5×5 k-mesh, 1 k-point for the optics, 63 empty bands): 38 s on 4 vCPUs (Intel Xeon).", "Together these used 18 vCPU-minutes."]}}